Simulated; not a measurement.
{"formula": "C6H7ClO4S", "space_group": "P2_12_12_1", "property": "band gap", "method": {"name": "HSE06, without phonons or spin–orbit coupling, but for the values that name the coupling", "program": "dft", "known_error": "In our tests on crystals of molecules or rare-gas atoms, HSE06's gap was 2 to 4.6 eV narrower than our G₀W₀'s and 3.8 narrower than one measured band gap, though 0.3 above one edge of absorption."}, "notes": ["HSE06's band edges were sought on its k-mesh, at points where the ground state's bands lie at or near their edges, and where its own levels pointed to a narrower gap. So a place that symmetry doesn't fix is usually taken from those bands, and is only rough.", "Coordinates of k are in the reciprocal axes of the conventional cell."], "structure": {"cell": {"a": 6.595, "b": 10.825, "c": 10.791}, "sites": [["C", "4a", 0.027, 0.043, 0.1227], ["C", "4a", 0.0348, 0.7824, 0.0784], ["C", "4a", 0.0324, 0.8581, 0.9812], ["C", "4a", 0.0328, 0.9955, 0.989], ["C", "4a", 0.0413, 0.8289, 0.2088], ["C", "4a", 0.1251, 0.9596, 0.216], ["H", "4a", 0.034, 0.6834, 0.0624], ["H", "4a", 0.0854, 0.1371, 0.126], ["H", "4a", 0.1121, 0.3256, 0.2521], ["H", "4a", 0.1027, 0.9989, 0.3081], ["H", "4a", 0.135, 0.7673, 0.2646], ["H", "4a", 0.157, 0.0374, 0.9379], ["H", "4a", 0.2122, 0.0405, 0.6964], ["O", "4a", 0.0048, 0.4737, 0.9767], ["O", "4a", 0.1531, 0.5455, 0.5685], ["O", "4a", 0.1836, 0.275, 0.971], ["O", "4a", 0.1913, 0.5469, 0.3491], ["S", "4a", 0.1907, 0.4068, 0.9673], ["Cl", "4a", 0.0313, 0.8005, 0.8302]], "relaxed_in": "r²SCAN+rVV10", "starting_structure": "a measured one from the Crystallography Open Database"}, "values": {"band_gap_eV": 5.45, "gap_type": "indirect", "valence_top_at": "Γ", "conduction_bottom_at": "near k = (0.34, 0.01, 0.02)", "least_direct_gap_eV": 5.52, "least_direct_gap_at": "Γ", "band_gap_with_spin_orbit_eV": 5.45}, "ground_state": {"method": "r²SCAN+rVV10", "program": "dft", "energy_above_hull_meV_per_atom": 290, "band_gap_eV": 4.45, "magnetic_order": "none"}, "notes_on_the_results": {"notes": ["Spin–orbit coupling doesn't change the gap in r²SCAN on this structure, and so is taken not to change HSE06's."]}, "run_times": {"this_property": ["HSE06 single point with band energies (76 atoms, 12 k-points, bands at 7 k-points): 1.7 min on 32 vCPUs (Intel Xeon).", "r²SCAN single point, 2 runs (76 atoms): 12 s (16 k-points) and 33 s (54 k-points) on 16 vCPUs (Intel Xeon).", "r²SCAN single point with band energies, 3 runs (76 atoms, 16 k-points): from 31 s (bands at 19 k-points) to 83 s (bands at 48 k-points) on 16 vCPUs, summing to 2.5 min.", "r²SCAN+SOC single point with band energies (76 atoms, 16 k-points, with a search for the band edges over many further k-points): 7.0 min on 16 vCPUs (Intel Xeon).", "Together these used 3.7 vCPU-hours.", "Of these, the runs added for a study of the band edges with spin–orbit coupling (methods run: r²SCAN, r²SCAN+SOC) used 2.7 vCPU-hours.", "A calculation may also rest on runs that weren't added for it."]}}